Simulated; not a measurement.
{"formula": "Rb2CrBr2Cl2", "space_group": "Cmce", "property": "magnetic ground state among collinear orders", "method": {"name": "r²SCAN+U+rVV10 (U = 1 eV on Cr)", "program": "dft", "known_error": "On oxides and halides with a U in our tests, it told rightly whether a magnet has a net moment or is an antiferromagnet in 158 of 184, missed measured ordered moments by 0.3 μB on average, and gave an order to 10 of 11 that really have none. Its competing phases and elements may have used any of our builds. Put on one zero, their energies agreed within 0.13 meV per atom in nine of ten, but about one magnetic run in fifty ended in another state."}, "notes": ["The moments are spins alone, and a site's is that within a sphere whose radius is about 0.4 of its atom's shortest bond.", "In our tests on five chlorides and bromides, the gap in r²SCAN with a U was up to 1.5 eV too narrow."], "caution": "Some of these results are doubtful; see the notes after them.", "values": {"magnetic_order": "ferromagnetic", "kind_of_order_is_decided_in_this_method": false, "net_moment_μB_per_formula_unit": 4.0, "magnetisation_T": 0.22, "site_moments_μB": {"Cr": 3.47}, "list_of_orders": [{"order": "parallel spins", "energy_meV_per_magnetic_atom": 0}, {"order": "spins opposed in none of the Cr–Cr pairs at 5.07 Å and all at 8.99 Å", "energy_meV_per_magnetic_atom": 0.1}, {"order": "spins opposed in 1/4 of the Cr–Cr pairs at 5.07 Å and 1/4 at 8.99 Å", "energy_meV_per_magnetic_atom": 21}, {"order": "spins opposed in half of the Cr–Cr pairs at 5.07 Å and half at 8.99 Å", "energy_meV_per_magnetic_atom": 40}, {"order": "spins opposed in all of the Cr–Cr pairs at 5.07 Å and none at 8.99 Å", "energy_meV_per_magnetic_atom": 87}]}, "structure": {"cell": {"a": 16.485, "b": 7.174, "c": 7.173}, "sites": [["Rb", "8d", 0.3647, 0, 0], ["Cr", "4a", 0, 0, 0], ["Br", "8d", 0.1582, 0, 0], ["Cl", "8f", 0, 0.2352, 0.2352]], "relaxed_in": "r²SCAN+U+rVV10 (U = 1 eV on Cr)", "starting_structure": "a calculated one from the Materials Project"}, "ground_state": {"method": "r²SCAN+U+rVV10", "program": "dft", "energy_above_hull_meV_per_atom": 0}, "notes_on_the_results": {"notes": ["By their coarse meshes of k-points, the list's energies can be several meV off.", "An estimate puts this formula's other structure higher. It rests on a stored DFT result in the DFT code's r²SCAN+U, shifted by a fit to the scale of the DFT code's r²SCAN+U+rVV10. Only the shift depends on a structure that a learned potential relaxed.", "The magnetic order is undecided, since the lowest states are too close to rank with confidence. One of them has opposed spins and no net moment, and the values are for another. The pairs that Cl bridges at over 140° are Cr–Cl–Cr at 5.07 Å (180°).", "This is the lowest state found from nine collinear starts. The list's distances and energies, per Cr, are from rougher runs with fewer k-points, on the structure relaxed from parallel spins. With the full k-points, and relaxed only where that promised a gain, the best other state lies 0.1 meV per Cr higher. The gap depends on the order: in r²SCAN+U+rVV10 and on the same k-points, another state, with opposed spins and no net moment, has a gap that is 0.07 eV wider. The list leaves out further states, from +40 up.", "The electrons with a U may settle in several states, and this is the lowest that a search found in this cell."]}}